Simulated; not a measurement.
{"formula": "Rb3LuSb2O6", "space_group": "P-3m1", "property": "Mössbauer parameters", "of": {"nucleus": "121Sb"}, "method": {"name": "r²SCAN", "program": "dft", "known_error": "In our tests its isomer shifts missed 16 measured ones by 0.5 mm/s on average, and its quadrupole couplings missed 83 measured ones of various elements, three of them Sb's, by 10% in the median."}, "notes": ["The parameters are for atoms at rest. Velocities are for the γ ray of 37.13 keV. The coupling is eQVzz, for the ground level's tabulated quadrupole moment Q of −543 mb (Stone, IAEA, INDC(NDS)-0833, 2021).", "The isomer shift is against InSb, from the density at the nucleus by a straight line that is fitted to the measured shifts of 16 sites. In our tests that line put InSb itself at +0.47 mm/s, and not at zero. How well it ranks similar crystals hasn't been tested.", "Spin–orbit coupling is left out, which can move the gradients at and beside Lu and Sb. In our tests it moved some heavy elements' by next to nothing, and Bi's in Bi₂Se₃ by over half.", "The remaining notes are on the crystal's structure and ground state.", "The gap in r²SCAN is typically 20 to 30% too narrow, by our tests."], "structure": {"cell": {"a": 6.077, "c": 7.424}, "sites": [["Rb", "1a", 0, 0, 0], ["Rb", "2d", "1/3", "2/3", 0.3409], ["Lu", "1b", 0, 0, 0.5], ["Sb", "2d", "1/3", "2/3", 0.8], ["O", "6i", 0.1712, 0.8288, 0.6768]], "relaxed_in": "r²SCAN", "starting_structure": "a guess, made by putting other elements into another crystal's structure, and relaxing or resizing it with learned potentials"}, "values": {"sites": {"Sb": {"isomer_shift_mm_per_s": 0.63, "quadrupole_coupling_mm_per_s": 13.25, "Vzz_1e21_V_per_m2": -30.2, "asymmetry": 0, "Vzz_axis": "along c"}}}, "ground_state": {"method": "r²SCAN", "program": "dft", "energy_above_hull_meV_per_atom": 0, "magnetic_order": "none"}, "notes_on_the_results": {"notes": ["By Löwdin's projections, Sb's valence shell holds 1.50 s and 2.23 p electrons, of which the p orbital along the axis of Vzz holds 1.03 electrons, and the two across it 0.60 each on average. These counts move charge from anions to cations, so they compare only between sites with like neighbours, and to about 0.03 electron. In our tests such counts followed large changes of a gradient, but not always those of about 10%. In a few test crystals an s electron was worth about −19 mm/s of shift, and a p electron +1."]}, "run_times": {"this_property": ["r²SCAN single point with electric field gradients (12 atoms, 144 k-points): 16 s on 4 vCPUs (Intel Xeon).", "r²SCAN single point (12 atoms, 144 k-points): 21 s on 4 vCPUs (Intel Xeon).", "Together these used 2.5 vCPU-minutes."]}}